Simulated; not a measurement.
{"formula": "Ca2As2O7", "space_group": "C2/m", "property": "orbital make-up of the electronic states", "method": {"name": "r²SCAN, with Löwdin's projections of the states", "program": "our DFT code", "known_error": "In our tests on 61 crystals, our DFT code and VASP agreed within 0.05 eV on a centre and 1 point on a share nine times in ten, but another choice of orbitals often changes a share by 10 to 60% of itself, and typically moves a centre by 0.1 eV, or by 0.3 for an early metal's d and 0.7 for a metal's p."}, "notes": ["Our DFT code projects the states on free atoms' orbitals, made orthogonal by Löwdin's method, and our own script averages over energy, so counts and shares are approximate.", "A shell's centre is the mean energy of the middle 80% of its filled states, over all its element's atoms, and its marks are the means around their 10% and 90% points. Its count includes its share of the bonds, so a formally empty shell has one too.", "What a shell has below the lowest energy that is counted, as in the 2s bands of N, O and F, is left out, so its count can be short.", "Energies are from the valence-band top, and states are counted down to −12 eV, or −17 for As 4s. A shell may have gaps between its marks, so its centre is a mean and needn't be a level. Weight in a distant band can pull a mark far out, and the centre too.", "The shares of the highest filled and the lowest empty state are means over any states that are degenerate with them. Those within 0.3 eV can differ, since a flatter band nearby can outweigh that state.", "The empty d shell of Ca is projected on for the shares, and not for the counts.", "The d shell of Ca is wide enough to take in part of the neighbours' states, so its weight in the filled states can be too high.", "The remaining notes are on the crystal's structure and ground state.", "A real form can lie above another if it is made at high pressure or temperature. DFT can also misrank two forms, as r²SCAN puts rutile above anatase, and hcp Co above bcc.", "The gap in r²SCAN is typically 20 to 30% too narrow, by our tests."], "caution": "Some of these results are doubtful; see the notes after them.", "structure": {"cell": {"a": 7.064, "b": 9.321, "c": 4.909, "beta": 101.5}, "sites": [["Ca", "4g", 0, 0.3067, 0], ["As", "4i", 0.226, 0, 0.4092], ["O", "2c", 0, 0, 0.5], ["O", "4i", 0.381, 0, 0.7135], ["O", "8j", 0.234, 0.1494, 0.2236]], "relaxed_in": "r²SCAN", "starting_structure": "a calculated one from the Materials Project"}, "values": {"filled_shells": {"As 4s": {"electrons_per_atom": 0.5, "centre_eV": -8.04, "lower_mark_eV": -9.6, "upper_mark_eV": -6.1}, "As 4p": {"electrons_per_atom": 1.2, "centre_eV": -4.26, "lower_mark_eV": -6.9, "upper_mark_eV": -2.2}, "O 2p": {"electrons_per_atom": 5.1, "centre_eV": -1.87, "lower_mark_eV": -5.2, "upper_mark_eV": -0.3}}, "shares_within_0.3_eV_of_the_valence_band_top_percent": {"O 2p": 97, "Ca 3d": 1, "the rest": 1}, "shares_within_0.3_eV_of_the_conduction_band_bottom_percent": {"As 4s": 24, "O 2p": 21, "As 4p": 3, "Ca 3d": 1, "the rest": 52}, "shares_of_the_highest_filled_state_percent": {"O 2p": 99, "the rest": 1}, "shares_of_the_lowest_empty_state_percent": {"As 4s": 22, "O 2p": 18, "As 4p": 2, "the rest": 57}}, "ground_state": {"method": "r²SCAN", "program": "our DFT code", "energy_above_hull_meV_per_atom": 9, "magnetic_order": "none"}, "notes_on_the_results": {"notes": ["The rest of the states lies in shells that aren't named, such as most elements' outer s, or in no orbital, as between the atoms. At the conduction-band bottom it is so large that the named shells are a poor description. Most metals' empty p shells aren't projected on, so their neighbours' counts and shares take in part of that weight.", "The remaining notes are on the crystal's structure and ground state.", "The crystal lies 9 meV per atom above another structure of this formula, one built by analogy with a form of Ca₂V₂O₇, in space group P-1."]}, "run_times": {"this_property": ["Our DFT code, r²SCAN single point with density of states, 2 runs (11 atoms, 5×5×5 k-mesh, 1,200-point k-mesh for the density of states): 10 to 20 s each on 16 vCPUs.", "Of these, the runs added for the analysis of the shells used 2.7 vCPU-minutes.", "Of these, the runs added for the analysis of the band edges used 5.3 vCPU-minutes."]}}